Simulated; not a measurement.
{"formula": "UCm3O7", "space_group": "Cmcm", "property": "magnetic ground state among collinear orders", "method": {"name": "r²SCAN+U (U = 1 eV on uranium)", "program": "dft", "known_error": "On oxides and halides of Ce and uranium we have tested it on only two measured magnets, which are too few to give its error."}, "notes": ["The moments are spins alone, and a site's is that within a sphere whose radius is about 0.4 of its atom's shortest bond.", "A label such as Cm1 counts that element's sites, in the structure's order.", "The values with spin–orbit coupling rest on a further run, with no atom moved and the spins started along c. All the others leave it out. A small change in an actinide's spin doesn't show that the coupling matters little.", "Nearly all the compounds of Cm from which the hull is built are copies of like elements' compounds, so a missing competing phase is likelier than usual.", "The moments on uranium are the spins alone, without the orbital moment, which opposes the spin and is usually as large or larger. The real moments on uranium, and their order, may be quite different, or they may vanish.", "In our tests on UO₂, CeO₂ and CeF₃, the gap in r²SCAN+U was about 1 to 3 eV too narrow (against the measured gaps in Chen and Kaltsoyannis, J. Phys. Chem. C 126, 11426, 2022; Lukens et al., Chemical Science, 2023; and Itoh et al., Journal of Luminescence, 2009).", "With spin–orbit coupling a gap in r²SCAN+U is usually too narrow, so it needn't be nearer the real one than the gap without."], "caution": "Some of these results are doubtful; see the notes after them.", "values": {"magnetic_order": "antiferromagnetic", "kind_of_order_is_decided_in_this_method": true, "net_moment_μB_per_formula_unit": 0.0, "site_moments_μB": {"U": [0.88, -0.88], "Cm1": [6.51, -6.51], "Cm2": [6.33, -6.33], "O4": [0.03, -0.03]}, "with_spin_orbit": {"sizes_of_spin_moments_μB": {"U": 0.81, "Cm": {"from": 6.15, "to": 6.33}}}, "without_it_on_the_same_k_points": {"sizes_of_spin_moments_μB": {"U": 0.88, "Cm": {"from": 6.33, "to": 6.51}}}, "list_of_orders": [{"order": "the ground state's order (spins opposed in all of the Cm2–Cm2 pairs at 3.60 Å, none of the Cm1–U pairs at 3.86 Å, all of the U–U pairs at 3.94 Å, half of the Cm2–U pairs at 4.07 Å, none of the Cm1–U pairs at 5.50 Å and all at 5.52 Å)", "energy_meV_per_magnetic_atom": -11.5}, {"order": "spins opposed in all of the Cm2–Cm2 pairs at 3.60 Å, none of the Cm1–U pairs at 3.86 Å, all of the U–U pairs at 3.94 Å, half of the Cm2–U pairs at 4.07 Å, all of the Cm1–U pairs at 5.50 Å and all at 5.52 Å", "energy_meV_per_magnetic_atom": -11.4}, {"order": "spins opposed in all of the Cm2–Cm2 pairs at 3.60 Å, all of the Cm1–U pairs at 3.86 Å, all of the U–U pairs at 3.94 Å, half of the Cm2–U pairs at 4.07 Å, none of the Cm1–U pairs at 5.50 Å and none at 5.52 Å", "energy_meV_per_magnetic_atom": -11.4}, {"order": "parallel spins", "energy_meV_per_magnetic_atom": 0}, {"order": "Cm opposed to U (spins opposed in none of the Cm2–Cm2 pairs at 3.60 Å, all of the Cm1–U pairs at 3.86 Å, none of the U–U pairs at 3.94 Å, all of the Cm2–U pairs at 4.07 Å, all of the Cm1–U pairs at 5.50 Å and all at 5.52 Å)", "energy_meV_per_magnetic_atom": 4.6}]}, "structure": {"cell": {"a": 7.728, "b": 11.005, "c": 7.889}, "sites": [["U", "4a", 0, 0, 0], ["Cm", "4b", 0, 0.5, 0], ["Cm", "8g", 0.2332, 0.2359, 0.25], ["O", "4c", 0, 0.088, 0.25], ["O", "4c", 0, 0.3664, 0.25], ["O", "4c", 0, 0.6315, 0.25], ["O", "16h", 0.2074, 0.1241, 0.5303]], "relaxed_in": "r²SCAN+U (U = 1 eV on uranium)", "starting_structure": "a guess, made by putting other elements into another crystal's structure, with its cell estimated from like compounds, by learned potentials and a fit to DFT's volumes"}, "ground_state": {"method": "r²SCAN+U", "program": "dft", "energy_above_hull_meV_per_atom": 0}, "notes_on_the_results": {"notes": ["By their coarse meshes of k-points, the list's energies can be several meV off.", "Spins are opposed in all of the Cm2–Cm2 pairs at 3.60 Å and in half of the Cm2–U pairs at 3.73 Å.", "This is the lowest state found from 36 collinear starts. The list's distances and energies, per U or Cm atom, are from rougher runs with fewer k-points, on the structure relaxed from parallel spins. With the full k-points, and relaxed only where that promised a gain, this state lies 11.4 meV per U or Cm atom below parallel spins. Relaxing this order promised next to no gain, so its structure is the one to which the parallel start relaxed. The list leaves out further states, from −11.4 up.", "The electrons with a U may settle in several states, and this is the lowest that a search found in this cell."]}}